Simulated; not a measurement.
{"formula": "CsPuBr5", "space_group": "P-1", "property": "orbital make-up of the electronic states", "method": {"name": "r²SCAN+rVV10, with Löwdin's projections of the states", "program": "our DFT code", "known_error": "In our tests on 61 crystals, our DFT code and VASP agreed within 0.05 eV on a centre and 1 point on a share nine times in ten, but another choice of orbitals often changes a share by 10 to 60% of itself, and typically moves a centre by 0.1 eV, or by 0.3 for an early metal's d and 0.7 for a metal's p."}, "notes": ["Our DFT code projects the states on free atoms' orbitals, made orthogonal by Löwdin's method, and our own script averages over energy, so counts and shares are approximate.", "A shell's centre is the mean energy of the middle 80% of its filled states, over all its element's atoms, and its marks are the means around their 10% and 90% points. Its count includes its share of the bonds, so a formally empty shell has one too.", "Energies are from the valence-band top, and states are counted down to −12 eV, or −17 for Cs 5p, Pu 6d and Br 4p. A shell may have gaps between its marks, so its centre is a mean and needn't be a level. Weight in a distant band can pull a mark far out, and the centre too.", "In reality the 5f states of Pu are much changed by spin–orbit coupling and by correlation, which are left out, so their figures are only a rough guide.", "The shares of the highest filled and the lowest empty state are means over any states that are degenerate with them. Those within 0.3 eV can differ, since a flatter band nearby can outweigh that state.", "The rest of the states lies in shells that aren't named, such as most elements' outer s, or in no orbital, as between the atoms. Most metals' empty p shells aren't projected on, so their neighbours' counts and shares take in part of that weight.", "The empty d shell of Cs isn't projected on, so the other atoms' shares take in part of that weight.", "The d shell of Pu is wide enough to take in part of the neighbours' states, so its weight in the filled states can be too high.", "These states are calculated without spin–orbit coupling, which would split Br 4p and Cs 5p.", "The remaining notes are on the crystal's structure and ground state.", "A partly filled 5f shell has several states in r²SCAN, and a calculation can end in one that is up to 0.1 eV per atom above the lowest, with another gap and another ranking of the magnetic orders. An order of the 5f electrons can distort a crystal far more here than it really does: in our tests it strained a cubic one by 3.5%.", "r²SCAN puts the filled 5f levels of plutonium too high and the empty ones too low, so the real gap may be much wider than r²SCAN's, as it was by 1.5 to 2 eV in our tests of three dioxides.", "r²SCAN+rVV10 can choose the wrong magnetic order, or give one to a crystal that really has none."], "caution": "The crystal's structure or ground state is in some doubt; see the notes after the results.", "values": {"filled_shells": {"Cs 5p": {"electrons_per_atom": 6.0, "centre_eV": -6.78, "lower_mark_eV": -6.8, "upper_mark_eV": -6.7}, "Pu 6d": {"electrons_per_atom": 2.3, "centre_eV": null, "lower_mark_eV": null, "upper_mark_eV": -1.4}, "Pu 5f": {"electrons_per_atom": 5.0, "centre_eV": -1.3, "lower_mark_eV": -2.1, "upper_mark_eV": -0.3}, "Br 4p": {"electrons_per_atom": 5.3, "centre_eV": -1.56, "lower_mark_eV": -2.8, "upper_mark_eV": -0.5}}, "shares_within_0.3_eV_of_the_valence_band_top_percent": {"Br 4p": 68, "Pu 5f": 31, "the rest": 1}, "shares_within_0.3_eV_of_the_conduction_band_bottom_percent": {"Pu 5f": 89, "Br 4p": 9, "the rest": 1}, "shares_of_the_highest_filled_state_percent": {"Br 4p": 52, "Pu 5f": 47, "the rest": 1}, "shares_of_the_lowest_empty_state_percent": {"Pu 5f": 96, "Br 4p": 3, "the rest": 1}, "other_spins_edge_below_the_valence_band_top_eV": 0.25, "other_spins_edge_above_the_conduction_band_bottom_eV": 1.14, "top_and_bottom_have_opposite_spins": false}, "structure": {"cell": {"a": 6.689, "b": 7.815, "c": 10.456, "alpha": 78.31, "beta": 79.74, "gamma": 71.55}, "sites": [["Cs", "2i", 0.2498, 0.4978, 0.75], ["Pu", "1a", 0, 0, 0], ["Pu", "1f", 0.5, 0, 0.5], ["Br", "2i", 0.2335, 0.1755, 0.0796], ["Br", "2i", 0.2495, 0.3399, 0.4157], ["Br", "2i", 0.2518, 0.9924, 0.7506], ["Br", "2i", 0.2528, 0.6611, 0.0836], ["Br", "2i", 0.2631, 0.8255, 0.4228]], "relaxed_in": "r²SCAN+rVV10", "starting_structure": "a calculated one from the Alexandria database"}, "ground_state": {"method": "r²SCAN+rVV10", "program": "our DFT code", "energy_above_hull_meV_per_atom": 38, "magnetic_order": "ferromagnetic", "kind_of_order_is_decided_in_this_method": false}, "notes_on_the_results": {"notes": ["Part of Pu 6d lies far down, among the s bands, which pull its lower mark down to −13.9 eV, and can pull its centre too, which comes out at −4.46 eV, so neither is given as a value.", "The highest energy at which Cs 5p holds most of the states is −6.71 eV, and the next band begins 2.60 eV above that.", "The remaining notes are on the crystal's structure and ground state.", "The crystal's relaxation began in space group C2/c with 14 atoms in the primitive cell, and didn't keep that symmetry.", "The ground state's moments on plutonium are the spins alone, without the orbital moments that spin–orbit coupling brings. The real moments on plutonium, and their order, may be quite different, or they may vanish.", "The magnetic order is undecided, since an order that lay near or below parallel spins in rougher runs has no final run on this structure."]}, "run_times": {"this_property": ["Our DFT code, r²SCAN+rVV10 single point with density of states (28 atoms, 36 k-points, 210-point k-mesh for the density of states, spin-polarised): 13 min on 32 vCPUs (Intel Xeon)."]}}